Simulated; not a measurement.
{"formula": "Rb2UCl5F", "space_group": "Cm", "property": "refractive index and optical absorption", "method": {"name": "r²SCAN+U by independent particles, moved to HSE06's gap, without excitons, local fields, phonons or spin–orbit coupling", "program": "dft", "known_error": "We have no test on magnets, and in our tests on 54 other crystals with direct gaps over 1.2 eV, it missed the refractive index measured below the gap by 3% on average."}, "notes": ["In a magnet one shift for all transitions is crude, and those within an ion's own shell, which colour many such crystals, are missing. With uranium, spin–orbit coupling could lower the edge by anything from almost nothing to about 1.2 eV, and no value from this spectrum is corrected for that. If p, d or f levels of uranium form a band edge, spin–orbit coupling mixes them, which can brighten a weak or forbidden transition, though not one that parity forbids, and can shrink the spread between polarisations. r²SCAN+U misplaces the f levels of uranium, so the transitions from or to them are unreliable.", "Spin–orbit coupling, which is left out, splits a partly filled f shell, and may change the gap and this spectrum markedly.", "The onsets share the error of HSE06's gap. We have no test on such magnets, and in our tests on four magnetic dioxides of actinides HSE06 missed the measured gap by 0.3 eV on average.", "Coordinates of k are in the reciprocal axes of the conventional cell.", "The remaining notes are on the crystal's structure and ground state.", "The ground state's moments on uranium are the spins alone, without the orbital moments that spin–orbit coupling brings. The real moments on uranium, and their order, may be quite different, or they may vanish.", "An order of f orbitals can distort a crystal far more here than it really does.", "In our tests on UO₂, CeO₂ and CeF₃, the gap in r²SCAN+U was about 1 to 3 eV too narrow (against the measured gaps in Chen and Kaltsoyannis, J. Phys. Chem. C 126, 11426, 2022; Lukens et al., Chemical Science, 2023; and Itoh et al., Journal of Luminescence, 2009).", "With spin–orbit coupling a gap in r²SCAN+U is usually too narrow, so it needn't be nearer the real one than the gap without.", "r²SCAN+U can choose the wrong magnetic order, or give one to a crystal that really has none."], "caution": "Some of these results are doubtful; see the notes after them.", "values": {"refractive_index_at_long_wavelengths": 1.63, "electronic_permittivity": 2.66, "refractive_index_at_589_nm": 1.65, "refractive_index_at_589_nm_by_polarisation": {"nearly perpendicular to the bc plane": 1.64, "along b": 1.66, "at 5° from c": 1.66}, "birefringence_at_long_wavelengths": 0.024, "birefringence_at_589_nm": 0.026, "abbe_number": 39, "onset_of_direct_absorption_at_1_per_μm_eV": 5.26, "onset_above_band_gap_eV": 1.87, "onset_of_direct_absorption_at_10_per_μm_eV": 5.42, "direct_absorption_at_589_nm_per_μm": 0, "efficiency_of_an_ideal_solar_cell_0.5_μm_thick_by_direct_absorption_percent": 0.4}, "structure": {"cell": {"a": 12.477, "b": 7.518, "c": 7.631, "beta": 127.58}, "sites": [["Rb", "2a", 0, 0, 0], ["Rb", "2a", 0.4946, 0, 0.5264], ["U", "2a", 0.2456, 0, 0.7817], ["Cl", "2a", 0.504, 0, 0.9674], ["Cl", "4b", 0.2096, 0.2453, 0.4994], ["Cl", "4b", 0.2888, 0.2488, 0.0659], ["F", "2a", 0.0446, 0, 0.6657]], "relaxed_in": "r²SCAN+U (U = 1 eV on uranium)", "starting_structure": "a calculated one from the Alexandria database"}, "ground_state": {"method": "r²SCAN+U", "program": "dft", "energy_above_hull_meV_per_atom": 26, "magnetic_order": "ferromagnetic", "kind_of_order_is_decided_in_this_method": false}, "notes_on_the_results": {"notes": ["Every transition is moved up by 1.36 eV, which makes the least direct gap 3.42 eV, as in HSE06. The band gap in HSE06 is 3.39 eV, and without phonons nothing is absorbed between the two.", "The transition across r²SCAN+U's least direct gap, at the zone-boundary point k = (1, 0, −0.5), is forbidden or nearly so: its Kane energy 2|p|²/m is under 0.01 eV. No transition at that point up to 3.0 eV higher has a mean Kane energy of 1 eV.", "Direct absorption that is under 1 per μm, but can still matter in a thick piece, begins at the least direct gap of 3.42 eV.", "Some polarisation reaches 1 per μm at 3.46 eV, but from 3.49 to 4.51 eV none does, and only at 5.29 eV do they all. The first polarisation lies perpendicular to the bc plane and the last at 7° from c, 82° apart. In between, the strongest absorption falls back to 0.00 per μm, at 4.70 eV.", "Up to 10 eV, the mean ε₂, smoothed by 0.1 eV, has peaks of 1.4 at 6.1 eV, 0.87 at 7.1 eV and 2.6 at 8.4 eV.", "A weaker band lies below the main absorption, and the onset at 1 per μm may be either's.", "The remaining notes are on the crystal's structure and ground state.", "The crystal's relaxation moved far from the starting structure.", "The crystal's relaxation began in space group I4mm with 9 atoms in the primitive cell, and didn't keep that symmetry.", "The magnetic order is undecided, since the lowest states are too close to rank with confidence. The spins lie 7.3 Å or more apart and hardly couple, so they would be paramagnetic at all but the lowest temperatures."]}, "run_times": {"this_property": ["HSE06 single point with band energies, 2 runs (9 atoms, 3×3×3 k-mesh, bands at 6 k-points, spin-polarised): 2.2 to 7.5 min each on 16 vCPUs.", "PBEsol+U single point, 2 runs (9 atoms, 2×2×2 k-mesh, spin-polarised): 16 to 82 s each on 4 vCPUs (Intel Xeon).", "PBEsol+U search for the lowest filling of the orbitals (9 atoms, 2×2×2 k-mesh, spin-polarised, light settings): 4.6 min on 4 vCPUs (Intel Xeon).", "r²SCAN+U single point with independent-particle optics, 2 runs (9 atoms, 144 k-points, spin-polarised): 83 s (1 k-point for the optics, 30 empty bands) and 6.4 min (62 empty bands, k·p interpolation between the k-points) on 16 vCPUs (Intel Xeon).", "Together these used 5.1 vCPU-hours."]}}